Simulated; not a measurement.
{"formula": "NaH", "space_group": "Fm-3m", "property": "relaxed structure and ground state", "method": {"name": "PBE", "program": "VASP 6.6.1", "in_general": "The crystal is relaxed with density functional theory in VASP, a plane-wave PAW code, using PBE, a GGA functional, with spin. DFT starts from a learned potential's guess (PET-MAD or PET-OMat) where that lies near the starting structure, and from the starting structure too where the guess goes far. A few collinear magnetic orders are tried wherever a moment survives, and the relaxation keeps the starting symmetry unless such an order lowers it. All this is at 0 K, for perfectly ordered crystals, without zero-point energy, spin–orbit coupling, a Hubbard U or long-range dispersion forces. VASP gives the energies, forces and stresses, and our own optimiser moves the atoms and the cell, with the stress corrected for the finite cutoff."}, "structure": {"cell": {"a": 4.834}, "sites": [["Na", "4a", 0, 0, 0], ["H", "4b", 0.5, 0.5, 0.5]], "relaxed_in": "PBE", "starting_structure": "a measured one from the Crystallography Open Database", "before_relaxation": {"space_group": "Fm-3m", "cell": {"a": 4.88}, "sites": [["Na", "4a", 0, 0, 0], ["H", "4b", 0.5, 0.5, 0.5]]}}, "values": {"volume_Å3_per_atom": 14.12, "density_g_per_cm3": 1.41, "formation_energy_eV_per_atom": -0.197, "band_gap_eV": 3.76, "least_direct_gap_eV": 4.61, "magnetic_order": "none"}, "measured": ["Measured at an unlisted temperature: a = 4.880 Å (Wyckoff, Crystal Structures, volume 1, 1963; COD 9008680). The relaxed volume is 2.8% smaller."], "notes_on_the_results": {"notes": ["Relaxed NaH: space group Fm-3m, 2 atoms in the primitive cell, 14.12 Å³ per atom, 1.41 g/cm³", "Neighbours: Na has 6 H at 2.42 Å [NaH₆ octahedron]. H has 6 Na at 2.42 Å. The shortest Na–Na distance is 3.42 Å.", "Formation energy: −0.197 eV per atom, from bcc Na (space group Im-3m) and H₂ molecules.", "Magnetism: no moments survive from a start with parallel spins.", "Band gap (PBE): 3.76 eV, indirect, from W to L. The least direct gap is 4.61 eV, at L."]}, "run_times": {"this_calculation": ["VASP, PBE single point, 2 runs (2 atoms): 6 s (6×6×6 k-mesh, spin-polarised, light settings) and 6 s (9×9×9 k-mesh) on 16 vCPUs.", "The learned potential PET-OMat, finite-difference Hessian to precondition DFT's relaxation (2 atoms): 9 s on 4 vCPUs (AMD EPYC).", "VASP, PBE relaxation (2 atoms, 6×6×6 k-mesh, 4 steps): 8 s on 16 vCPUs (AMD EPYC).", "VASP, PBE single point with band energies (2 atoms, 7×7×7 k-mesh, bands at 80 k-points): 7 s on 16 vCPUs (Intel Xeon).", "Together these used 7.8 vCPU-minutes."]}}